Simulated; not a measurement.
{"formula": "CuAuS", "space_group": "Cmcm", "property": "phonon spectrum", "method": {"name": "harmonic phonons by finite displacements in r²SCAN", "program": "The DFT code for the forces and phonopy 4.13 for the interpolation, with our own scripts for the force constants and sums", "known_error": "In our tests of r²SCAN on insulators without moments, the highest optical frequency at Γ, without any longitudinal shift, was typically 1.3% from the measured one (91 crystals) and the entropy at 298 K 1.2% (62), with nine in ten within about 6 and 4%, but one soft polar mode was 30% too low."}, "notes": ["The force constants are from frozen waves at 6 distinct wavevectors, on a superlattice that is at least 8 Å across.", "The LO–TO splitting is from Born charges and ε∞ found by perturbation theory with r²SCAN.", "On a superlattice under 10 Å across the displacements may be off by 5% or more, since it has few of the long waves on which they rest.", "The sums over the modes are given whether or not the crystal survives to each temperature, and leave out anharmonicity and thermal expansion.", "An instability between the calculated wavevectors could be missed, as could a weak one to a uniform strain.", "The Debye temperature is that of a Debye spectrum with the same mean frequency, and can lie far from the usual one, which rests on the sound waves.", "The dispersion's lines are in the reciprocal axes of the conventional cell, and run from Γ up to the wave that doubles the primitive cell. A point with * is interpolated, which is least sure for the lowest branches, and can make a real mode imaginary. At ζ = 0 the longitudinal modes have their shift for that direction. On a superlattice under 10 Å across, a low mode with * can be off by half or more, as one was in our test of HfVGe.", "Wavevectors q are in the reciprocal axes of the conventional cell. After ≡ comes the shortest equivalent one.", "The values leave out spin–orbit coupling.", "The remaining notes are on the crystal's structure and ground state.", "r²SCAN puts Cu's and Ag's filled d levels too high, so such a compound's gap is typically 0.6 to 1.1 eV too narrow, and can close."], "values": {"has_imaginary_modes": false, "highest_frequency_cm-1": 400, "optical_frequencies_at_gamma_cm-1": [29, 58, 61, 93, 95, 104, 109, 121, 137, 317, 324, 327, 337, 383, 395], "frequencies_at_zone_boundary_cm-1": {"q = (0, 0, 1/2)": [15, 15, 44, 44, 69, 69, 81, 81, 103, 103, 134, 134, 320, 320, 337, 337, 388, 388], "q = (1/2, 1/2, 0)": [22, 27, 53, 59, 64, 71, 96, 99, 108, 124, 200, 212, 322, 324, 330, 337, 365, 388], "q = (1, 0, 1/2) ≡ (0, 1, 1/2)": [27, 27, 47, 47, 59, 59, 77, 77, 108, 108, 135, 135, 325, 325, 339, 339, 391, 391], "q = (1, 0, 0) ≡ (0, 1, 0)": [28, 31, 37, 58, 59, 74, 87, 88, 90, 107, 132, 143, 319, 324, 335, 342, 382, 400], "q = (1/2, 1/2, 1/2)": [37, 37, 49, 49, 54, 54, 101, 101, 115, 115, 207, 207, 326, 326, 332, 332, 377, 377]}, "dispersion_cm-1": {"(ζ, 0, 0)": {"ζ = 0": [0, 0, 0, 29, 58, 61, 93, 96, 104, 109, 121, 137, 317, 324, 327, 337, 383, 395], "ζ = 1/4*": [8, 15, 46, 56, 62, 79, 95, 104, 106, 123, 161, 165, 317, 325, 327, 331, 378, 393], "ζ = 1/2*": [28, 35, 51, 54, 62, 70, 97, 100, 108, 124, 201, 211, 322, 324, 330, 336, 365, 389], "ζ = 3/4*": [37, 51, 56, 59, 59, 71, 92, 108, 109, 122, 162, 165, 319, 321, 333, 338, 377, 396], "ζ = 1": [28, 31, 37, 58, 59, 74, 87, 88, 90, 107, 132, 143, 319, 324, 335, 342, 382, 400]}, "(0, ζ, 0)": {"ζ = 0": [0, 0, 0, 29, 58, 61, 93, 95, 104, 110, 121, 144, 317, 327, 334, 337, 383, 395], "ζ = 1/4*": [9, 15, 30, 31, 58, 61, 91, 94, 100, 105, 128, 143, 318, 325, 334, 338, 383, 396], "ζ = 1/2*": [17, 27, 33, 58, 59, 60, 87, 89, 92, 106, 136, 140, 321, 322, 334, 340, 382, 397], "ζ = 3/4*": [24, 33, 34, 58, 59, 77, 80, 88, 91, 107, 135, 141, 320, 323, 335, 341, 382, 399], "ζ = 1": [28, 31, 37, 58, 59, 74, 87, 88, 90, 107, 132, 143, 319, 324, 335, 342, 382, 400]}, "(0, 0, ζ)": {"ζ = 0": [0, 0, 0, 29, 58, 70, 93, 95, 108, 109, 121, 137, 317, 324, 337, 339, 383, 395], "ζ = 1/8*": [4, 11, 19, 27, 60, 68, 92, 94, 107, 108, 123, 137, 317, 324, 337, 339, 383, 394], "ζ = 1/4*": [8, 22, 23, 37, 62, 67, 88, 92, 105, 106, 127, 136, 318, 323, 337, 338, 385, 393], "ζ = 3/8*": [11, 18, 33, 51, 56, 74, 81, 87, 103, 104, 131, 136, 319, 322, 337, 338, 386, 391], "ζ = 1/2": [15, 15, 44, 44, 69, 69, 81, 81, 103, 103, 134, 134, 320, 320, 337, 337, 388, 388]}}, "density_of_states": {"bin_width_cm-1": 20, "percent_of_modes": [2, 9, 14, 9, 8, 11, 5, 2, 2, 2, 2, 0, 0, 0, 0, 1, 20, 0, 3, 8]}, "mean_frequency_cm-1": 173, "mean_frequency_by_element_cm-1": {"Cu": 128, "Au": 82, "S": 310}, "debye_temperature_of_the_mean_frequency_K": 333, "widest_gap_cm-1": 105, "branch_groups": [{"branches": 12, "range_cm-1": [0, 212], "kinetic_energy_percent": {"Au": 47, "Cu": 46}}, {"branches": 4, "range_cm-1": [317, 342], "kinetic_energy_percent": {"S": 89}}, {"branches": 2, "range_cm-1": [365, 400], "kinetic_energy_percent": {"S": 81, "Cu": 19}}], "zero_point_energy_meV_per_atom": 32.3, "vibrational_free_energy_meV_per_atom": {"50 K": 31, "100 K": 24, "200 K": -1, "298 K": -37, "600 K": -187, "1000 K": -446}, "vibrational_entropy_J_per_K_mol_atoms": {"50 K": 8.3, "100 K": 17.3, "200 K": 30.2, "298 K": 39.0, "600 K": 55.6, "1000 K": 68.2}, "isochoric_heat_capacity_J_per_K_mol_atoms": {"50 K": 10.4, "100 K": 15.8, "200 K": 21.0, "298 K": 22.9, "600 K": 24.4, "1000 K": 24.7}, "isochoric_specific_heat_at_298_K_J_per_g_K": 0.235, "mean_on_site_force_constant_N_per_m": {"Cu": 88, "Au": 137, "S": 199}, "rms_displacement_along_one_axis_at_298_K_Å": {"Cu": 0.177, "Au": 0.158, "S": 0.161}, "rms_displacement_along_one_axis_at_0_K_Å": {"Cu": 0.056, "Au": 0.041, "S": 0.053}, "rms_displacement_by_axis_at_298_K_Å": {"Cu": {"a": 0.14, "b": 0.196, "c": 0.189}, "Au": {"a": 0.144, "b": 0.173, "c": 0.157}, "S": {"a": 0.136, "b": 0.178, "c": 0.165}}}, "structure": {"cell": {"a": 4.121, "b": 8.576, "c": 6.991}, "sites": [["Cu", "4c", 0, 0.2377, 0.25], ["Au", "4a", 0, 0, 0], ["S", "4c", 0, 0.8218, 0.25]], "relaxed_in": "r²SCAN", "starting_structure": "a calculated one from the Alexandria database"}, "ground_state": {"method": "r²SCAN", "program": "dft", "energy_above_hull_meV_per_atom": 40, "magnetic_order": "none"}, "notes_on_the_results": {"notes": ["The optical frequencies at Γ are without the shift of the longitudinal modes, which takes none above the highest.", "The zone's boundary is listed only where a wave doubles the cell. The softest mode there has 52% of its kinetic energy on Au, 32% on Cu and 16% on S, and moves the atoms mostly along a."]}, "run_times": {"this_property": ["r²SCAN single point (6 atoms, 480 k-points): 14 s on 4 vCPUs (AMD EPYC).", "r²SCAN single point, 30 runs: from 11 s (6 atoms, 480 k-points) to 25 s (12 atoms, 240 k-points) on 16 vCPUs, summing to 9.2 min.", "r²SCAN DFPT permittivity and Born charges with their ground state (6 atoms, 192 k-points, 756-point k-mesh for the density and further k-points of its own for the field's response): 50 s on 16 vCPUs (AMD EPYC).", "phonopy, phonon spectrum and thermal properties from given force constants (6 atoms): 2 s on 4 vCPUs (AMD EPYC).", "phonopy, phonon density of states from given force constants (6 atoms): 2 s on 4 vCPUs (AMD EPYC).", "phonopy, phonon dispersion from given force constants (6 atoms): 2 s on 4 vCPUs (AMD EPYC).", "Together these used 2.7 vCPU-hours."]}}